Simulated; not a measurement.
{"material": "amorphous Si₆₂Mg₃₈ oxide", "family": "silicate glasses and oxynitrides", "design": {"base": "Si", "second": "Mg", "second_percent": 38, "third": null, "third_percent": 0, "fourth": null, "fourth_percent": 0, "nitrogen": 0}, "nominal_atomic_percent": {"Mg": 14.5, "O": 61.83, "Si": 23.66}, "method": "One cell of this glass, which learned potentials quenched from the melt and DFT then relaxed. One cell's values scatter about the glass's. Springs kept the hot anions from pairing. So fast a quench leaves more disorder than a real glass has, and the composition may really crystallise or unmix. VASP then calculated the cells in r²SCAN+rVV10 at one k-point, without spin. A cell counts as relaxed if no force is over 0.15 eV/Å. A learned potential proposes how the ions follow a strain or a field, and directions in which it slides are pinned. That can leave one cell's modulus a fifth too high. The moduli are Voigt's averages, an upper bound. Neighbours are counted within 1.32 times the cation's usual distance to its three nearest anions, and their means are over the cations. The mean bond length averages each kind of bond's median. The formation energy is from the elements' crystals and molecules, whose runs had their own cutoff and k-meshes, with no correction. The electrons' responses are plain r²SCAN's. The spectrum is of independent electrons on a finer mesh, with the empty bands raised by HSE06's shift. Tauc's line is fitted where α is 30,000 to 200,000 per cm, and no gap is given where it ends well below the cells' lowest transitions. The index is at 633 nm, from ε∞ in a finite field, with that spectrum's dispersion.", "check_against_measurements": {"summary": "Against measurements on dense films and bulk glasses of oxides and oxynitrides, this method's mean error, and its root-mean-square error in a change, were: density 1% low and 5% (45 cases); Young's modulus 18% low and 21% (29 cases); index 1% high and 3% (34 cases); dielectric constant κ 3% low and 37% (76 cases); Tauc gap 13% low and 23% (31 cases, and 1 with no value). Over amorphous materials of all sorts, they were 1% high and 2% for 50 bond lengths, and 1% high and 13% for 53 coordination numbers. No formation energy or thermal conductivity was compared.", "properties": {"density": {"bar": "met", "least_change_taken_as_resolved": "12%"}, "Young's modulus": {"bar": "missed, with an error in a change of 21% (23% among films), against a bar of 11% and 64% for predicting no change", "least_change_taken_as_resolved": "26%"}, "refractive index": {"bar": "missed, with an error in a change of 4.1% among films, against a bar of 3.5% and 19% for predicting no change", "least_change_taken_as_resolved": "7%"}, "dielectric constant κ": {"bar": "missed, with an error in a change of 37% (45% among films), against a bar of 15% and 90% for predicting no change", "least_change_taken_as_resolved": "45%"}, "Tauc gap": {"bar": "missed, with an error in a change of 23%, against a bar of 9% and 39% for predicting no change", "least_change_taken_as_resolved": "26%"}, "mean bond length": {"bar": "missed, with an error in a change of 2.7% among films, against a bar of 2% and 22% for predicting no change", "least_change_taken_as_resolved": "4%"}, "mean coordination number": {"bar": "missed, with an error in a change of 13% (15% among films), against a bar of 10% and 69% for predicting no change", "least_change_taken_as_resolved": "17%"}}}, "atoms_in_the_cell": {"Mg": 15, "O": 63, "Si": 24}, "density_g_per_cm3": 2.468, "youngs_modulus_gpa": 86.988, "mean_coordination": 4.179, "mean_bond_length_angstrom": 1.776, "formation_energy_ev_per_atom": -2.979, "static_dielectric_constant": 5.072, "refractive_index": 1.524, "tauc_gap_ev": 6.264, "bulk_modulus_gpa": 57.928, "shear_modulus_gpa": 34.803, "electronic_dielectric_constant": 2.293, "hse06_gap_between_levels_at_gamma_ev": 5.898, "failures": [], "structure_from_the_learned_potential": {"cubic_cell_side_angstrom": 11.146, "positions_angstrom": {"Mg": [[5.93, 6.152, 2.057], [9.136, 4.034, 4.499], [8.623, 6.943, 0.669], [9.119, 1.645, 0.488], [1.893, 10.752, 2.468], [9.481, 1.269, 6.085], [10.538, 2.137, 8.567], [7.32, 9.494, 1.934], [2.461, 9.671, 10.404], [7.704, 1.388, 3.406], [10.597, 8.145, 9.53], [6.25, 1.094, 0.359], [0.387, 4.813, 6.778], [10.407, 9.393, 3.4], [11.01, 8.144, 6.369]], "O": [[8.283, 9.566, 3.643], [6.408, 4.09, 4.902], [9.599, 4.624, 6.417], [1.38, 4.326, 2.247], [1.244, 10.814, 9.191], [2.95, 8.046, 5.028], [2.205, 0.823, 7.146], [7.968, 9.866, 8.799], [10.646, 1.369, 10.372], [3.491, 8.034, 2.306], [3.425, 5.593, 5.886], [3.255, 3.079, 6.489], [9.952, 6.5, 10.439], [1.006, 6.576, 6.196], [1.242, 9.007, 3.136], [4.079, 9.022, 11.032], [5.684, 1.772, 3.863], [0.658, 5.833, 8.762], [9.387, 7.399, 2.363], [7.484, 4.752, 8.153], [10.159, 9.963, 10.284], [7.634, 9.171, 6.255], [6.323, 0.124, 2.125], [2.236, 2.659, 0.397], [2.872, 7.3, 7.749], [1.435, 4.232, 4.881], [8.158, 8.81, 0.189], [3.877, 3.712, 4.029], [8.819, 2.427, 7.542], [1.059, 9.52, 6.833], [8.149, 3.345, 2.949], [7.285, 7.448, 8.359], [10.729, 0.547, 7.373], [9.694, 8.199, 7.785], [1.758, 6.464, 3.438], [7.459, 2.723, 0.53], [10.488, 5.37, 3.75], [5.866, 10.327, 4.487], [5.589, 6.386, 3.879], [4.475, 1.333, 10.955], [6.204, 6.199, 6.444], [5.349, 5.873, 9.079], [3.692, 0.04, 3.019], [2.868, 5.86, 9.949], [5.761, 3.95, 2.278], [8.162, 5.986, 4.475], [4.663, 6.428, 0.522], [3.045, 2.502, 9.049], [0.218, 4.296, 11.063], [7.557, 5.385, 1.191], [0.23, 0.165, 3.381], [4.442, 3.968, 10.725], [7.919, 0.261, 10.882], [9.156, 0.827, 2.264], [10.075, 2.251, 4.396], [6.002, 8.134, 1.669], [0.896, 3.11, 7.664], [1.228, 10.691, 0.527], [9.851, 4.155, 9.031], [10.127, 7.899, 4.731], [1.386, 8.101, 9.797], [11.035, 2.361, 1.754], [8.017, 0.473, 5.174]], "Si": [[5.21, 0.188, 3.353], [0.234, 11.087, 10.475], [1.998, 6.835, 9.035], [7.331, 3.855, 1.655], [0.955, 5.123, 3.559], [9.482, 6.772, 3.816], [8.83, 4.015, 7.702], [3.583, 2.567, 10.581], [3.04, 4.146, 5.322], [8.144, 8.67, 7.714], [7.453, 10.12, 4.921], [4.524, 8.072, 1.047], [4.389, 5.522, 10.334], [5.432, 3.378, 3.785], [0.998, 10.929, 7.503], [6.544, 5.762, 4.931], [2.386, 7.954, 3.478], [8.456, 10.023, 10.332], [0.955, 3.371, 1.035], [6.546, 6.064, 8.011], [2.58, 6.959, 6.172], [10.737, 5.214, 9.901], [10.459, 1.421, 3.033], [2.335, 2.367, 7.617]]}}, "structure_relaxed_by_dft": {"cubic_cell_side_angstrom": 11.126, "positions_angstrom": {"Mg": [[5.913, 6.138, 2.058], [9.125, 4.037, 4.496], [8.603, 6.938, 0.66], [9.112, 1.654, 0.492], [1.876, 10.736, 2.47], [9.466, 1.259, 6.074], [10.512, 2.134, 8.546], [7.314, 9.494, 1.909], [2.476, 9.668, 10.378], [7.68, 1.381, 3.397], [10.582, 8.125, 9.522], [6.244, 1.099, 0.347], [0.384, 4.807, 6.766], [10.387, 9.369, 3.383], [10.99, 8.12, 6.364]], "O": [[8.258, 9.53, 3.625], [6.39, 4.087, 4.904], [9.575, 4.633, 6.404], [1.368, 4.308, 2.256], [1.257, 10.8, 9.169], [2.959, 8.047, 5.015], [2.198, 0.82, 7.104], [7.959, 9.865, 8.767], [10.633, 1.378, 10.351], [3.5, 8.029, 2.294], [3.432, 5.593, 5.866], [3.264, 3.086, 6.491], [9.932, 6.489, 10.424], [1.013, 6.564, 6.183], [1.237, 8.982, 3.118], [4.096, 8.996, 10.985], [5.673, 1.768, 3.866], [0.652, 5.822, 8.74], [9.387, 7.393, 2.346], [7.456, 4.741, 8.147], [10.148, 9.952, 10.253], [7.617, 9.133, 6.24], [6.306, 0.132, 2.12], [2.231, 2.643, 0.408], [2.881, 7.288, 7.74], [1.426, 4.228, 4.888], [8.153, 8.8, 0.175], [3.859, 3.704, 4.017], [8.799, 2.424, 7.514], [1.067, 9.488, 6.815], [8.14, 3.341, 2.947], [7.266, 7.438, 8.366], [10.706, 0.536, 7.366], [9.679, 8.174, 7.78], [1.781, 6.448, 3.428], [7.447, 2.722, 0.527], [10.469, 5.376, 3.754], [5.849, 10.304, 4.481], [5.554, 6.369, 3.873], [4.457, 1.304, 10.948], [6.193, 6.203, 6.438], [5.324, 5.859, 9.064], [3.668, 0.042, 3.024], [2.85, 5.834, 9.936], [5.751, 3.944, 2.275], [8.138, 5.983, 4.457], [4.655, 6.406, 0.524], [3.025, 2.473, 9.041], [0.21, 4.279, 11.044], [7.54, 5.386, 1.188], [0.221, 0.155, 3.388], [4.434, 3.942, 10.711], [7.915, 0.27, 10.867], [9.13, 0.817, 2.264], [10.055, 2.254, 4.396], [6.011, 8.115, 1.658], [0.889, 3.105, 7.646], [1.23, 10.672, 0.53], [9.825, 4.145, 9.015], [10.102, 7.899, 4.731], [1.388, 8.094, 9.783], [11.004, 2.346, 1.749], [8.012, 0.459, 5.154]], "Si": [[5.191, 0.188, 3.352], [0.244, 11.075, 10.451], [1.997, 6.824, 9.02], [7.32, 3.856, 1.651], [0.957, 5.12, 3.563], [9.461, 6.773, 3.808], [8.803, 4.011, 7.687], [3.57, 2.544, 10.568], [3.036, 4.142, 5.318], [8.128, 8.649, 7.703], [7.436, 10.087, 4.911], [4.531, 8.054, 1.035], [4.372, 5.495, 10.32], [5.416, 3.375, 3.784], [1.003, 10.901, 7.482], [6.523, 5.762, 4.925], [2.395, 7.944, 3.467], [8.449, 10.016, 10.3], [0.949, 3.359, 1.038], [6.525, 6.058, 8.006], [2.587, 6.96, 6.16], [10.715, 5.202, 9.882], [10.434, 1.416, 3.035], [2.331, 2.358, 7.6]]}}, "run_times": ["melt and quench on the learned potential PET-MAD-S 1.6 (with VASP's single points, to correct its pressure), 6 runs (100 to 102 atoms): 2,893 to 5,932 s each on 4 vCPUs (AMD EPYC, Intel Xeon).", "r²SCAN+rVV10 relaxation in VASP, 6 runs (100 to 102 atoms): 327 to 558 s each on 16 vCPUs (AMD EPYC).", "r²SCAN response to a field in VASP, 4 runs (100 to 102 atoms): 674 to 1,552 s each on 16 vCPUs (AMD EPYC, Intel Xeon).", "r²SCAN response to a field in VASP (again, by damped steps, as the Born charges had missed their sum rule), 2 runs (100 to 102 atoms): 2,583 to 2,955 s each on 16 vCPUs (AMD EPYC).", "r²SCAN+rVV10 force constants in VASP, 4 runs (100 to 102 atoms): 456 to 730 s each on 16 vCPUs (AMD EPYC, Intel Xeon).", "r²SCAN+rVV10 elastic constants in VASP, 6 runs (100 to 102 atoms): 575 to 1,168 s each on 16 vCPUs (AMD EPYC, Intel Xeon).", "HSE06 levels in VASP, 4 runs (100 to 102 atoms): 77 to 214 s each on 16 vCPUs (AMD EPYC, Intel Xeon).", "r²SCAN optical spectrum in VASP, 4 runs (100 to 102 atoms): 287 to 624 s each on 16 vCPUs (AMD EPYC, Intel Xeon)."]}